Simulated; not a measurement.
{"formula": "Cs3Ge2Br3Cl4", "space_group": "Imm2", "property": "effective masses", "method": {"name": "r²SCAN+rVV10 without spin–orbit coupling or phonons, as the bare bands' conductivity masses, averaged over each edge's carriers at 300 K", "program": "The DFT code and BoltzTraP2 26.3.1", "known_error": "In our tests against HSE06 with spin–orbit coupling, r²SCAN's mean masses were 8% off for the electrons of 12 semiconductors and 13% off for the holes of nine, which were mostly too light."}, "notes": ["A carrier's mass is the harmonic mean over directions.", "The distance to the next band is the least at one k-point, among the states within 0.1 eV of the edge.", "Values are capped at 50 mₑ. A heavier mass is only rough, and the interpolation's noise can make it far too light.", "Coordinates of k are in the reciprocal axes of the conventional cell.", "The remaining notes are on the crystal's structure and ground state.", "The gap of a halide in r²SCAN+rVV10 is typically 25 to 35% too narrow, by our tests."], "structure": {"cell": {"a": 5.465, "b": 28.032, "c": 5.35}, "sites": [["Cs", "2a", 0, 0, 0], ["Cs", "4d", 0, 0.184, 0.0038], ["Ge", "4d", 0, 0.3985, 0.0243], ["Br", "2b", 0, 0.5, -0.0006], ["Br", "4d", 0, 0.0974, 0.499], ["Cl", "4d", 0, 0.306, 0.0183], ["Cl", "4d", 0, 0.4005, 0.4664]], "relaxed_in": "r²SCAN+rVV10", "starting_structure": "a calculated one from the Alexandria database"}, "values": {"electron_mass_mₑ": 0.19, "electron_masses_by_direction_mₑ": {"along a": 0.068, "along c": 1.2, "along b": "over 50"}, "electron_density_of_states_mass_mₑ": 0.89, "effective_density_of_conduction_states_at_300_K_per_cm3": 2.1e+19, "conduction_bottom_at": "zone-boundary point k = (0.5, 0, 0.5)", "distance_to_the_next_conduction_band_eV": 0.2, "hole_mass_mₑ": 0.22, "hole_masses_by_direction_mₑ": {"along a": 0.1, "along c": 0.28, "along b": "over 50"}, "hole_density_of_states_mass_mₑ": 0.62, "effective_density_of_valence_states_at_300_K_per_cm3": 1.2e+19, "valence_top_at": "zone-boundary point k = (0.5, 0, 0.5)", "distance_to_the_next_valence_band_eV": 0.46}, "ground_state": {"method": "r²SCAN+rVV10", "program": "dft", "energy_above_hull_meV_per_atom": 18, "magnetic_order": "none"}, "notes_on_the_results": {"notes": ["Electrons, whose edge lies at the zone-boundary point k = (0.5, 0, 0.5): 0.068 mₑ along a, 1.19 along c and 12000 along b, with a harmonic mean of 0.19. Their density-of-states mass, with all bands and valleys, is 0.89 mₑ. At the edge's own wavevector, the next band lies 0.21 eV higher. Among the states within 0.1 eV of the edge, that vertical distance falls to about 0.20 eV.", "Holes, whose edge lies at the zone-boundary point k = (0.5, 0, 0.5): 0.10 mₑ along a, 0.28 along c and 15000 along b, with a harmonic mean of 0.22. Their density-of-states mass, with all bands and valleys, is 0.62 mₑ. At the edge's own wavevector, the next band lies 0.47 eV lower. Among the states within 0.1 eV of the edge, that vertical distance falls to about 0.46 eV."]}, "run_times": {"this_property": ["r²SCAN+rVV10 single point with band energies, 6 runs (12 atoms, 25 k-points): from 10 s (bands at 33 k-points) to 23 s (bands at 175 k-points) on 16 vCPUs, summing to 1.7 min.", "r²SCAN+rVV10 single point with band energies (12 atoms, 25 k-points, bands at 1 k-point): 7 s on 4 vCPUs (AMD EPYC).", "BoltzTraP2, band interpolation and Boltzmann transport (12 atoms, 4 bands, 500 irreducible k-points): 7 s on 4 vCPUs (Intel Xeon).", "Together these used 29 vCPU-minutes."]}}